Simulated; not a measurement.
{"formula": "Au2Zn7", "space_group": "P-3m1", "property": "relaxed structure and formation energy", "method": {"name": "r²SCAN", "program": "our DFT code", "known_error": "On alloys and other crystals with few anions or none in our tests, it missed measured formation enthalpies by 0.05 eV per atom and volumes by 1.5% on average. Its competing phases and elements may have used any of our builds. Put on one zero, their energies agreed within 0.13 meV per atom in nine of ten, but about one magnetic run in fifty ended in another state."}, "notes": ["A learned potential took the relaxation's first steps, and DFT finished it. No distortion of lower symmetry was looked for, except any that an order of spins or orbitals brings, so the crystal may be unstable against one.", "The values with spin–orbit coupling rest on a further run, with no atom moved. All the others leave it out. In our tests on six compounds, our DFT code and VASP differed by 0.01 eV per atom on average in the coupling's effect on the formation energy.", "The hull is built from a list of measured and predicted phases of these elements, in the same method. Most of those were relaxed by a learned potential and then loosely by DFT, which in a few left the potential's cell as it was.", "In our tests the cohesive energies of 22 transition metals missed by 0.4 eV per atom on average, and a compound carries its elements' errors in proportion.", "The states at the Fermi level are averaged over about 0.1 eV.", "A label such as Zn1 counts that element's sites, in the structure's order.", "The formation energy is relative to fcc Au and hcp Zn.", "Our list of phases has no other structure of this formula, so none was compared."], "structure": {"cell": {"a": 4.375, "c": 8.027}, "sites": [["Au", "2d", "1/3", "2/3", 0.2247], ["Zn", "1a", 0, 0, 0], ["Zn", "2c", 0, 0, 0.3362], ["Zn", "2d", "1/3", "2/3", 0.5571], ["Zn", "2d", "1/3", "2/3", 0.8913]], "relaxed_in": "r²SCAN", "before_relaxation": {"source": "a calculated one from the Alexandria database", "space_group": "P-3m1", "cell": {"a": 4.473, "c": 8.043}, "sites": [["Au", "2d", "1/3", "2/3", 0.2242], ["Zn", "1a", 0, 0, 0], ["Zn", "2c", 0, 0, 0.337], ["Zn", "2d", "1/3", "2/3", 0.5577], ["Zn", "2d", "1/3", "2/3", 0.8885]]}}, "values": {"formation_energy_eV_per_atom": -0.069, "energy_above_hull_meV_per_atom": 91, "cohesive_energy_eV_per_atom": 1.97, "band_gap_eV": 0.0, "states_at_fermi_level_per_eV_per_atom": 0.2, "unenhanced_sommerfeld_coefficient_mJ_per_K2_per_mol_of_atoms": 0.46, "density_g_per_cm3": 10.63, "volume_Å3_per_atom": 14.79, "magnetic_order": "none", "formation_energy_with_spin_orbit_eV_per_atom": -0.079, "band_gap_with_spin_orbit_eV": 0.0, "states_at_fermi_level_with_spin_orbit_per_eV_per_atom": 0.19, "dimensions_of_bonding": 3, "is_polar": false, "nearest_neighbours_Å": {"Zn–Zn": 2.63, "Au–Zn": 2.67}, "neighbours": {"Au": "14 Zn (8 at 2.67 to 2.69 and 6 at 3.07 to 3.10 Å)", "Zn1": "8 Zn (6 at 2.67 and 2 at 2.70 Å) and 6 Au at 3.10 Å", "Zn2": "11 Zn (5 at 2.63 to 2.70 and 6 at 3.09 to 3.12 Å) and 3 Au at 2.68 Å", "Zn3": "10 Zn (7 at 2.67 to 2.69 and 3 at 3.09 Å) and 4 Au (1 at 2.67 and 3 at 3.07 Å)", "Zn4": "10 Zn (4 at 2.67 to 2.68 and 6 at 3.07 to 3.12 Å) and 4 Au (1 at 2.68 and 3 at 2.69 Å)"}, "lowest_mixture_of_other_formulas": [{"formula": "AuZn3", "space_group": "Pm-3n", "share_of_atoms": 0.889, "formation_energy_eV_per_atom": -0.18, "structure_is_from": "the Materials Project"}, {"formula": "Zn", "share_of_atoms": 0.111}], "energy_above_that_mixture_meV_per_atom": 91}, "notes_on_the_results": {"notes": ["No lower state came from starting with parallel spins."]}, "run_times": {"relaxation_and_ground_state": ["The learned potential PET-MAD, first guess at the structure, which DFT may not use (9 atoms): 11 s on 4 vCPUs (AMD EPYC).", "Our DFT code, r²SCAN single point, 5 runs (9 atoms): from 6 s (288 k-points, light settings) to 21 s (726 k-points) on 4 vCPUs (Intel Xeon), summing to 56 s.", "Our DFT code, r²SCAN relaxation, 2 runs (9 atoms): 4 s (375 k-points, 6 steps) and 6 s (726 k-points, 4 steps) on 16 vCPUs (AMD EPYC).", "Our DFT code, r²SCAN single point with band energies (9 atoms, 405 k-points, bands at 208 k-points): 7 s on 16 vCPUs (Intel Xeon).", "Our DFT code, r²SCAN single point with density of states (9 atoms, 196 k-points, 1,568-point k-mesh for the density of states): 11 s on 4 vCPUs (Intel Xeon).", "Our DFT code, r²SCAN+SOC single point with density of states (9 atoms, 196 k-points, 1,568-point k-mesh for the density of states): 22 s on 16 vCPUs (Intel Xeon).", "Together these used 16 vCPU-minutes."]}}